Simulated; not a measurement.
{"formula": "CaGa2As2O7", "space_group": "R32", "property": "Seebeck coefficient against doping and temperature", "of": {"carriers": "electrons"}, "method": {"name": "Boltzmann equation at a constant relaxation time, on r²SCAN's bands with spin–orbit coupling", "program": "The DFT code and BoltzTraP2 26.3.1", "known_error": "In our only tests with gaps over 1 eV in r²SCAN, on three oxides and TiCoSb, whose gaps reach 2.2 eV, it fell short of all 14 measured coefficients, typically by a third."}, "notes": ["BoltzTraP2 interpolated the bands from 112 k-points that symmetry leaves distinct, and misses further points near the edges by about 1 meV.", "Each mass is that of one parabolic band with as many electrons and the same conductivity or Seebeck coefficient.", "While one sign of carrier conducts, the coefficient depends on how the relaxation time changes with energy, and not on its length. The second set of values has scattering in proportion to the density of states, which in doped crystals missed measurements by more, nearly always falling short, and sometimes had the wrong sign.", "The highest power factor is sought among the dopings of 10¹⁷ to 10²¹ per cm³ that give the coefficient the carriers' own sign, and leave the Fermi level within 0.5 eV of the gap.", "Doping only moves the Fermi level in the static crystal's bands, which is crude at 10²¹ per cm³. Phonon drag and polarons are left out, and whether the crystal can be so doped or so heated isn't calculated.", "The remaining notes are on the crystal's structure and ground state.", "The gap in r²SCAN is typically 20 to 30% too narrow, by our tests."], "caution": "Some of these results are doubtful; see the notes after them.", "values": {"net_doping_per_cm3": [1e+18, 1e+19, 1e+20, 1e+21], "seebeck_coefficient_microvolt_per_K": {"300 K": [-657, -459, -261, -75], "600 K": [-714, -516, -317, -121], "900 K": [-743, -544, -346, -145]}, "seebeck_coefficient_with_scattering_by_density_of_states_microvolt_per_K": {"300 K": [-647, -449, -251, -65], "600 K": [-700, -502, -303, -103], "900 K": [-726, -528, -329, -127]}, "seebeck_coefficient_by_axis_microvolt_per_K": {"a": {"300 K": [-657, -459, -260, -75], "600 K": [-714, -515, -317, -120], "900 K": [-742, -543, -344, -144]}, "c": {"300 K": [-681, -483, -286, -118], "600 K": [-800, -601, -405, -224], "900 K": [-860, -662, -463, -265]}}, "conductivity_over_relaxation_time_1e18_per_ohm_m_s": {"300 K": [0.017, 0.17, 1.7, 16], "600 K": [0.016, 0.16, 1.6, 15], "900 K": [0.014, 0.14, 1.4, 13]}, "conductivity_over_relaxation_time_by_axis_1e18_per_ohm_m_s": {"a": {"300 K": [0.026, 0.26, 2.6, 24], "600 K": [0.024, 0.24, 2.4, 22], "900 K": [0.021, 0.21, 2.1, 19]}, "c": {"300 K": [0.00018, 0.0018, 0.018, 0.22], "600 K": [0.00025, 0.0025, 0.025, 0.32], "900 K": [0.00036, 0.0036, 0.036, 0.44]}}, "fermi_level_above_the_conduction_band_bottom_eV": {"300 K": [-0.14, -0.08, -0.02, 0.09], "600 K": [-0.33, -0.21, -0.09, 0.07], "900 K": [-0.53, -0.35, -0.17, 0.04]}, "conductivity_mass_in_electron_masses": {"300 K": [1.6, 1.6, 1.6, 1.8], "600 K": [1.8, 1.8, 1.8, 1.9], "900 K": [2.0, 2.0, 2.0, 2.2]}, "seebeck_mass_in_electron_masses": {"300 K": [3.6, 3.5, 3.4, 2.6], "600 K": [2.8, 2.8, 2.7, 2.3], "900 K": [2.3, 2.3, 2.3, 1.9]}, "highest_power_factor_over_relaxation_time_1e10_W_per_m_K2_s": {"300 K": 14, "600 K": 25, "900 K": 29}, "doping_at_that_power_factor_per_cm3": {"300 K": 3e+20, "600 K": 5e+20, "900 K": 6e+20}, "seebeck_coefficient_at_that_power_factor_microvolt_per_K": {"300 K": -169, "600 K": -179, "900 K": -186}, "gap_of_these_bands_eV": 4.39}, "structure": {"cell": {"a": 5.174, "c": 23.58}, "sites": [["Ca", "3a", 0, 0, 0], ["Ga", "6c", 0, 0, 0.425], ["As", "6c", 0, 0, 0.2317], ["O", "3b", 0, 0, 0.5], ["O", "18f", 0.0264, 0.3103, 0.2704]], "relaxed_in": "r²SCAN", "starting_structure": "a calculated one from the Open Quantum Materials Database"}, "ground_state": {"method": "r²SCAN", "program": "dft", "energy_above_hull_meV_per_atom": 21, "magnetic_order": "none"}, "notes_on_the_results": {"notes": ["The bands have a gap of 4.39 eV, against a gap of 4.39 eV without spin–orbit coupling.", "Within 0.3 eV of their bottom, the conduction bands have minima at a point near k = (0.33, 0.35, 0.2) (2 valleys). Here k is in the reciprocal axes of the conventional cell. Valleys with a barrier of under 15 meV between them count as one.", "The values without an axis are for grains of all orientations side by side. It can conduct under 5% as well along c as it does at best, so the coefficient there is of little use."]}, "run_times": {"this_property": ["r²SCAN+SOC single point with band energies, 2 runs (12 atoms, 49 k-points): 14 s (bands at 28 k-points) and 32 s (bands at 124 k-points) on 16 vCPUs (AMD EPYC).", "BoltzTraP2, band interpolation and Boltzmann transport (12 atoms, 14 bands, 112 irreducible k-points): 6 s on 4 vCPUs (Intel Xeon).", "BoltzTraP2, band interpolation and search for valleys (12 atoms, 14 bands, 112 irreducible k-points): 2 s on 4 vCPUs (Intel Xeon).", "Together these used 13 vCPU-minutes."]}}